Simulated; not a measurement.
{"material": "β-Al₀.₅Ga₁.₅O₃/β-Al₁.₂₅In₀.₅Ga₀.₂₅O₃ on β-Ga₂O₃(010)", "family": "junctions of β-Ga₂O₃'s alloys", "design": {"substrate": "beta-Ga2O3", "face": "010", "first": "beta-Al0.5Ga1.5O3", "second": "beta-Al1.25In0.5Ga0.25O3"}, "junction": "β-Al₀.₅Ga₁.₅O₃/β-Al₁.₂₅In₀.₅Ga₀.₂₅O₃ on β-Ga₂O₃(010)", "structure": "β-gallia", "substrate": "β-Ga₂O₃", "face": "(010)", "method": {"program": "dft", "version": "0.2.0 for most permittivities and relaxations of superlattices", "settings": "PAW at 520 eV. Each layer is relaxed in r²SCAN as a strained bulk crystal. Its band edges are those of a dielectric-dependent hybrid, which is PBE0 with its share of exact exchange set once to the inverse of the layer's electronic permittivity in r²SCAN. r²SCAN adds the shifts from a finer k-mesh and from spin–orbit coupling. The potentials at the atoms of an r²SCAN superlattice line up the two layers, whose middles are held while the interfaces relax, and the barriers are the mean of its two interfaces'."}, "check_against_measurements": {"summary": "The barrier for electrons was compared with 10 measured junctions of β-(Al,Ga)₂O₃ on β-Ga₂O₃ (Bhuiyan et al., 2020, 2021 and 2023; Wakabayashi et al., 2018), each a valence offset from photoemission plus measured gaps, with up to 52% Al, which was rounded to eighths. Its mean error was 0.07 eV in a value and 0.12 eV in a change between two junctions, but nine of the ten come from one laboratory and are uncertain by 0.15 to 0.2 eV, and four are on (100), which isn't offered here since its calculated value depends by up to 0.2 eV on where the alloy's cell is cut. The barrier for holes, on which the type of alignment rests, failed its check, and the face's effect, alloys with In or more Al, other substrates and the gaps are unchecked.", "properties": {"barrier for electrons": {"bar": "met", "least_change_taken_as_resolved": "0.2 eV"}}, "failed": {"barrier for holes": "an error in a change of 0.133 eV, against a bar of 0.06 and 0.125 for predicting no change"}}, "warnings": "An alloy is one small ordered cell, the interfaces are undoped, and the atoms don't vibrate. Whether a layer could be grown, or would relax its strain, separate or take another structure, is untested.", "definitions": "The barrier for electrons is the second layer's conduction edge less the first's, and that for holes is the first's valence edge less the second's. Of the four methods, the last is the result, and the only one that the check against measurements speaks of. The substrate only sets the lattice in the plane. Strain is positive under tension, against a lattice that in an alloy is interpolated linearly between calculated ones.", "barriers_from_the_first_layer_into_the_second_eV": {"r²SCAN": {"electrons": -0.049, "holes": 0.047}, "HSE06": {"electrons": -0.126, "holes": 0.066}, "dielectric-dependent hybrid": {"electrons": -0.063, "holes": 0.213}, "that hybrid with spin–orbit coupling": {"electrons": -0.063, "holes": 0.213}}, "calculated_alignment": "between straddling and staggered, as one barrier is under 0.1 eV", "layers": [{"material": "β-Al₀.₅Ga₁.₅O₃", "is_an_ordered_model_of_an_alloy": true, "strains_along_the_cell_vectors_in_the_plane_percent": [0.83, 0.92], "principal_strains_in_the_plane_percent": [0.82, 0.96], "strain_along_the_growth_percent": -0.83, "mean_bonds_A": {"Al–O": 1.945, "Ga–O": 1.995, "Ga–O in tetrahedra": 1.848}, "electronic_permittivity_r2scan": 3.57, "share_of_exact_exchange": 0.28, "orbitals_of_the_edges_r2scan": {"valence": {"O 2p": 0.983, "Ga 4p": 0.006, "Ga 3d": 0.006}, "conduction": {"O 2s": 0.303, "O 2p": 0.046, "Al 3s": 0.075, "Ga 4s": 0.559, "Ga 4p": 0.016}}, "gap_eV": {"r²SCAN": 3.278, "HSE06": 4.406, "dielectric-dependent hybrid": 5.439, "that hybrid with spin–orbit coupling": 5.44}, "structure_before_relaxing_A": {"symbols": ["O", "O", "O", "O", "O", "O", "O", "O", "O", "O", "O", "O", "Al", "Al", "Ga", "Ga", "Ga", "Ga", "Ga", "Ga"], "cell": [[5.809, 0.0, 0.0], [-2.925066, 11.899769, 0.0], [0.0, 0.0, 2.991042]], "positions": [[0.156354, 1.963462, 0.0], [2.764431, 2.05866, 0.0], [0.04208, 5.902285, 0.0], [2.841854, 5.997484, 0.0], [0.119503, 9.841109, 0.0], [2.72758, 9.936307, 0.0], [4.304387, 0.047599, 1.495521], [1.582036, 3.891225, 1.495521], [4.190113, 3.986423, 1.495521], [-1.306179, 7.913346, 1.495521], [1.301898, 8.008545, 1.495521], [-1.420453, 11.85217, 1.495521], [2.990452, 4.045922, 0.0], [-0.106518, 7.853848, 0.0], [1.356015, 1.903963, 1.495521], [1.527919, 9.995806, 1.495521], [4.354899, 1.070979, 0.0], [-1.470965, 10.82879, 0.0], [-0.008432, 4.878905, 1.495521], [2.892366, 7.020864, 1.495521]]}, "structure_after_relaxing_A": {"symbols": ["O", "O", "O", "O", "O", "O", "O", "O", "O", "O", "O", "O", "Al", "Al", "Ga", "Ga", "Ga", "Ga", "Ga", "Ga"], "cell": [[5.809, 0.0, 0.0], [-2.925066, 11.899769, 0.0], [0.0, 0.0, 2.982012]], "positions": [[0.155898, 1.981749, 0.0], [2.794061, 2.137197, 0.0], [0.035914, 5.950538, 0.0], [2.84802, 5.949231, 0.0], [0.089873, 9.762572, 0.0], [2.728036, 9.91802, 0.0], [4.297626, 0.031885, 1.491006], [1.61184, 3.928555, 1.491006], [4.146273, 4.044425, 1.491006], [-1.262339, 7.855344, 1.491006], [1.272094, 7.971214, 1.491006], [-1.413692, 11.867884, 1.491006], [2.977465, 4.0897, 0.0], [-0.093531, 7.810069, 0.0], [1.386395, 1.920402, 1.491006], [1.497539, 9.979367, 1.491006], [4.353545, 1.100213, 0.0], [-1.469611, 10.799557, 0.0], [-0.017654, 4.879998, 1.491006], [2.901588, 7.019771, 1.491006]]}}, {"material": "β-Al₁.₂₅In₀.₅Ga₀.₂₅O₃", "is_an_ordered_model_of_an_alloy": true, "strains_along_the_cell_vectors_in_the_plane_percent": [0.22, -0.69], "principal_strains_in_the_plane_percent": [-1.27, 0.47], "strain_along_the_growth_percent": 0.75, "mean_bonds_A": {"In–O": 2.134, "Al–O": 1.972, "Al–O in tetrahedra": 1.783, "Ga–O in tetrahedra": 1.824}, "electronic_permittivity_r2scan": 3.33, "share_of_exact_exchange": 0.301, "orbitals_of_the_edges_r2scan": {"valence": {"O 2p": 0.969, "Al 3p": 0.019}, "conduction": {"O 2s": 0.273, "O 2p": 0.115, "In 5s": 0.261, "In 5p": 0.022, "Al 3s": 0.174, "Al 3p": 0.009, "Ga 4s": 0.144}}, "gap_eV": {"r²SCAN": 3.276, "HSE06": 4.346, "dielectric-dependent hybrid": 5.589, "that hybrid with spin–orbit coupling": 5.59}, "structure_before_relaxing_A": {"symbols": ["O", "O", "O", "O", "O", "O", "O", "O", "O", "O", "O", "O", "In", "In", "Al", "Al", "Al", "Al", "Al", "Ga"], "cell": [[5.809, 0.0, 0.0], [-2.925066, 11.899769, 0.0], [0.0, 0.0, 3.05942]], "positions": [[0.156354, 1.963462, 0.0], [2.764431, 2.05866, 0.0], [0.04208, 5.902285, 0.0], [2.841854, 5.997484, 0.0], [0.119503, 9.841109, 0.0], [2.72758, 9.936307, 0.0], [4.304387, 0.047599, 1.52971], [1.582036, 3.891225, 1.52971], [4.190113, 3.986423, 1.52971], [-1.306179, 7.913346, 1.52971], [1.301898, 8.008545, 1.52971], [-1.420453, 11.85217, 1.52971], [2.990452, 4.045922, 0.0], [-0.106518, 7.853848, 0.0], [1.356015, 1.903963, 1.52971], [1.527919, 9.995806, 1.52971], [4.354899, 1.070979, 0.0], [-1.470965, 10.82879, 0.0], [-0.008432, 4.878905, 1.52971], [2.892366, 7.020864, 1.52971]]}, "structure_after_relaxing_A": {"symbols": ["O", "O", "O", "O", "O", "O", "O", "O", "O", "O", "O", "O", "In", "In", "Al", "Al", "Al", "Al", "Al", "Ga"], "cell": [[5.809, 0.0, 0.0], [-2.925066, 11.899769, 0.0], [0.0, 0.0, 3.074886]], "positions": [[0.1511, 1.742636, 0.0], [2.724637, 1.835221, 0.0], [0.077557, 5.701297, 0.0], [2.804327, 6.116654, 0.0], [0.156726, 10.068275, 0.0], [2.720394, 10.160641, 0.0], [4.319425, 0.119323, 1.537443], [1.414501, 3.685372, 1.537443], [4.323824, 3.931328, 1.537443], [-1.394693, 8.044784, 1.537443], [1.43553, 8.239905, 1.537443], [-1.445135, 11.78812, 1.537443], [2.93513, 3.978178, 0.0], [-0.026764, 7.884474, 0.0], [1.288566, 1.720147, 1.537443], [1.572087, 10.191712, 1.537443], [4.338347, 0.999544, 0.0], [-1.460451, 10.894951, 0.0], [0.015272, 4.7797, 1.537443], [2.88896, 7.11543, 1.537443]]}}], "superlattice": {"thicknesses_A": {"β-Al₀.₅Ga₁.₅O₃": 10.4, "β-Al₁.₂₅In₀.₅Ga₀.₂₅O₃": 10.8}, "atoms_held": [2, 5, 9, 12, 16, 19, 22, 25, 29, 32, 36, 39, 44, 47, 50, 53, 58, 61, 64, 67, 71, 74, 78, 81, 85, 88, 93, 96, 100, 103, 107, 110, 113, 116, 121, 124, 127, 130, 135, 138], "structure_before_relaxing_A": {"symbols": ["O", "O", "O", "O", "O", "O", "O", "O", "O", "O", "O", "O", "O", "O", "O", "O", "O", "O", "O", "O", "O", "O", "O", "O", "O", "O", "O", "O", "O", "O", "O", "O", "O", "O", "O", "O", "O", "O", "O", "O", "O", "O", "Al", "Al", "Al", "Al", "Al", "Al", "Al", "Ga", "Ga", "Ga", "Ga", "Ga", "Ga", "Ga", "Ga", "Ga", "Ga", "Ga", "Ga", "Ga", "Ga", "Ga", "Ga", "Ga", "Ga", "Ga", "Ga", "Ga", "O", "O", "O", "O", "O", "O", "O", "O", "O", "O", "O", "O", "O", "O", "O", "O", "O", "O", "O", "O", "O", "O", "O", "O", "O", "O", "O", "O", "O", "O", "O", "O", "O", "O", "O", "O", "O", "O", "O", "O", "O", "O", "In", "In", "In", "In", "In", "In", "In", "Al", "Al", "Al", "Al", "Al", "Al", "Al", "Al", "Al", "Al", "Al", "Al", "Al", "Al", "Al", "Al", "Al", "Al", "Ga", "Ga", "Ga"], "cell": [[5.809, 0.0, 0.0], [-2.925066, 11.899769, 0.0], [0.0, 0.0, 21.199143]], "positions": [[0.155898, 1.981749, 0.0], [0.155898, 1.981749, 2.982012], [0.155898, 1.981749, 5.964024], [0.155898, 1.981749, 8.946036], [2.794061, 2.137197, 2.982012], [2.794061, 2.137197, 5.964024], [2.794061, 2.137197, 8.946036], [0.035914, 5.950538, 0.0], [0.035914, 5.950538, 2.982012], [0.035914, 5.950538, 5.964024], [0.035914, 5.950538, 8.946036], [2.84802, 5.949231, 2.982012], [2.84802, 5.949231, 5.964024], [2.84802, 5.949231, 8.946036], [0.089873, 9.762572, 0.0], [0.089873, 9.762572, 2.982012], [0.089873, 9.762572, 5.964024], [0.089873, 9.762572, 8.946036], [2.728036, 9.91802, 2.982012], [2.728036, 9.91802, 5.964024], [2.728036, 9.91802, 8.946036], [4.297626, 0.031885, 1.491006], [4.297626, 0.031885, 4.473018], [4.297626, 0.031885, 7.45503], [1.61184, 3.928555, 1.491006], [1.61184, 3.928555, 4.473018], [1.61184, 3.928555, 7.45503], [1.61184, 3.928555, 10.437042], [4.146273, 4.044425, 1.491006], [4.146273, 4.044425, 4.473018], [4.146273, 4.044425, 7.45503], [-1.262339, 7.855344, 1.491006], [-1.262339, 7.855344, 4.473018], [-1.262339, 7.855344, 7.45503], [-1.262339, 7.855344, 10.437042], [1.272094, 7.971214, 1.491006], [1.272094, 7.971214, 4.473018], [1.272094, 7.971214, 7.45503], [-1.413692, 11.867884, 1.491006], [-1.413692, 11.867884, 4.473018], [-1.413692, 11.867884, 7.45503], [-1.413692, 11.867884, 10.437042], [2.977465, 4.0897, 0.0], [2.977465, 4.0897, 2.982012], [2.977465, 4.0897, 5.964024], [2.977465, 4.0897, 8.946036], [-0.093531, 7.810069, 2.982012], [-0.093531, 7.810069, 5.964024], [-0.093531, 7.810069, 8.946036], [1.386395, 1.920402, 1.491006], [1.386395, 1.920402, 4.473018], [1.386395, 1.920402, 7.45503], [1.497539, 9.979367, 1.491006], [1.497539, 9.979367, 4.473018], [1.497539, 9.979367, 7.45503], [1.497539, 9.979367, 10.437042], [4.353545, 1.100213, 0.0], [4.353545, 1.100213, 2.982012], [4.353545, 1.100213, 5.964024], [4.353545, 1.100213, 8.946036], [-1.469611, 10.799557, 2.982012], [-1.469611, 10.799557, 5.964024], [-1.469611, 10.799557, 8.946036], [-0.017654, 4.879998, 1.491006], [-0.017654, 4.879998, 4.473018], [-0.017654, 4.879998, 7.45503], [2.901588, 7.019771, 1.491006], [2.901588, 7.019771, 4.473018], [2.901588, 7.019771, 7.45503], [2.901588, 7.019771, 10.437042], [0.1511, 1.742636, 11.974485], [0.1511, 1.742636, 15.049371], [0.1511, 1.742636, 18.124257], [2.724637, 1.835221, 11.974485], [2.724637, 1.835221, 15.049371], [2.724637, 1.835221, 18.124257], [2.724637, 1.835221, 0.0], [0.077557, 5.701297, 11.974485], [0.077557, 5.701297, 15.049371], [0.077557, 5.701297, 18.124257], [2.804327, 6.116654, 11.974485], [2.804327, 6.116654, 15.049371], [2.804327, 6.116654, 18.124257], [2.804327, 6.116654, 0.0], [0.156726, 10.068275, 11.974485], [0.156726, 10.068275, 15.049371], [0.156726, 10.068275, 18.124257], [2.720394, 10.160641, 11.974485], [2.720394, 10.160641, 15.049371], [2.720394, 10.160641, 18.124257], [2.720394, 10.160641, 0.0], [4.319425, 0.119323, 10.437042], [4.319425, 0.119323, 13.511928], [4.319425, 0.119323, 16.586814], [4.319425, 0.119323, 19.6617], [1.414501, 3.685372, 13.511928], [1.414501, 3.685372, 16.586814], [1.414501, 3.685372, 19.6617], [4.323824, 3.931328, 10.437042], [4.323824, 3.931328, 13.511928], [4.323824, 3.931328, 16.586814], [4.323824, 3.931328, 19.6617], [-1.394693, 8.044784, 13.511928], [-1.394693, 8.044784, 16.586814], [-1.394693, 8.044784, 19.6617], [1.43553, 8.239905, 10.437042], [1.43553, 8.239905, 13.511928], [1.43553, 8.239905, 16.586814], [1.43553, 8.239905, 19.6617], [-1.445135, 11.78812, 13.511928], [-1.445135, 11.78812, 16.586814], [-1.445135, 11.78812, 19.6617], [2.93513, 3.978178, 11.974485], [2.93513, 3.978178, 15.049371], [2.93513, 3.978178, 18.124257], [-0.026764, 7.884474, 11.974485], [-0.026764, 7.884474, 15.049371], [-0.026764, 7.884474, 18.124257], [-0.026764, 7.884474, 0.0], [1.288566, 1.720147, 10.437042], [1.288566, 1.720147, 13.511928], [1.288566, 1.720147, 16.586814], [1.288566, 1.720147, 19.6617], [1.572087, 10.191712, 13.511928], [1.572087, 10.191712, 16.586814], [1.572087, 10.191712, 19.6617], [4.338347, 0.999544, 11.974485], [4.338347, 0.999544, 15.049371], [4.338347, 0.999544, 18.124257], [-1.460451, 10.894951, 11.974485], [-1.460451, 10.894951, 15.049371], [-1.460451, 10.894951, 18.124257], [-1.460451, 10.894951, 0.0], [0.015272, 4.7797, 10.437042], [0.015272, 4.7797, 13.511928], [0.015272, 4.7797, 16.586814], [0.015272, 4.7797, 19.6617], [2.88896, 7.11543, 13.511928], [2.88896, 7.11543, 16.586814], [2.88896, 7.11543, 19.6617]]}, "structure_after_relaxing_A": {"symbols": ["O", "O", "O", "O", "O", "O", "O", "O", "O", "O", "O", "O", "O", "O", "O", "O", "O", "O", "O", "O", "O", "O", "O", "O", "O", "O", "O", "O", "O", "O", "O", "O", "O", "O", "O", "O", "O", "O", "O", "O", "O", "O", "Al", "Al", "Al", "Al", "Al", "Al", "Al", "Ga", "Ga", "Ga", "Ga", "Ga", "Ga", "Ga", "Ga", "Ga", "Ga", "Ga", "Ga", "Ga", "Ga", "Ga", "Ga", "Ga", "Ga", "Ga", "Ga", "Ga", "O", "O", "O", "O", "O", "O", "O", "O", "O", "O", "O", "O", "O", "O", "O", "O", "O", "O", "O", "O", "O", "O", "O", "O", "O", "O", "O", "O", "O", "O", "O", "O", "O", "O", "O", "O", "O", "O", "O", "O", "O", "O", "In", "In", "In", "In", "In", "In", "In", "Al", "Al", "Al", "Al", "Al", "Al", "Al", "Al", "Al", "Al", "Al", "Al", "Al", "Al", "Al", "Al", "Al", "Al", "Ga", "Ga", "Ga"], "cell": [[5.809, 0.0, 0.0], [-2.925066, 11.899769, 0.0], [0.0, 0.0, 21.199143]], "positions": [[0.197348, 1.881599, -0.110894], [0.170266, 1.97311, 2.955064], [0.155898, 1.981749, 5.964024], [0.209031, 1.88223, 9.025677], [2.787967, 2.11929, 2.979885], [2.794061, 2.137197, 5.964024], [2.774204, 2.100704, 8.994206], [0.058977, 5.760255, -0.105943], [0.037263, 5.935844, 2.949392], [0.035914, 5.950538, 5.964024], [0.063177, 5.941925, 9.021277], [2.816786, 5.900219, 3.012172], [2.84802, 5.949231, 5.964024], [2.821093, 5.91199, 8.933081], [0.127373, 10.018563, -0.084169], [0.100881, 9.786241, 2.980452], [0.089873, 9.762572, 5.964024], [0.101691, 9.809842, 8.930733], [2.722984, 9.991263, 2.970566], [2.728036, 9.91802, 5.964024], [2.72151, 10.003281, 8.975081], [4.304278, 0.090411, 1.462444], [4.297626, 0.031885, 4.473018], [4.302022, 0.061909, 7.473397], [1.609257, 3.880643, 1.475528], [1.61184, 3.928555, 4.473018], [1.605955, 3.915009, 7.451606], [1.490958, 3.814264, 10.343738], [4.125276, 4.011086, 1.51234], [4.146273, 4.044425, 4.473018], [4.157595, 4.038961, 7.424554], [-1.373112, 7.889554, 1.691647], [-1.262339, 7.855344, 4.473018], [-1.259069, 7.835174, 7.426692], [-1.331249, 7.933882, 10.231998], [1.344555, 8.034778, 1.609066], [1.272094, 7.971214, 4.473018], [1.277955, 7.974942, 7.446829], [-1.416257, 11.832304, 1.411417], [-1.413692, 11.867884, 4.473018], [-1.405279, 11.861597, 7.459985], [-1.422979, 11.855956, 10.526143], [2.953292, 4.014276, 0.039432], [2.966702, 4.04934, 3.00417], [2.977465, 4.0897, 5.964024], [2.969223, 4.035263, 8.880557], [-0.083237, 7.832051, 3.040805], [-0.093531, 7.810069, 5.964024], [-0.066698, 7.849243, 8.871667], [1.375614, 1.864998, 1.436825], [1.386395, 1.920402, 4.473018], [1.37442, 1.892936, 7.479096], [1.561067, 10.072149, 1.437076], [1.497539, 9.979367, 4.473018], [1.502027, 10.022792, 7.473705], [1.547369, 10.091589, 10.509616], [4.352898, 1.089856, -0.080656], [4.35999, 1.104814, 2.980734], [4.353545, 1.100213, 5.964024], [4.359016, 1.107228, 8.989979], [-1.450461, 10.820664, 2.954342], [-1.469611, 10.799557, 5.964024], [-1.453732, 10.8385, 8.991302], [-0.027212, 4.815496, 1.477637], [-0.017654, 4.879998, 4.473018], [-0.015194, 4.901819, 7.481328], [2.871667, 6.960127, 1.534107], [2.901588, 7.019771, 4.473018], [2.901277, 7.010786, 7.451421], [2.893199, 7.059394, 10.360227], [0.156957, 1.818787, 11.997855], [0.1511, 1.742636, 15.049371], [0.15003, 1.801894, 18.115645], [2.744371, 1.899665, 11.96855], [2.724637, 1.835221, 15.049371], [2.735638, 1.865634, 18.125961], [2.764563, 2.07907, -0.077137], [0.045763, 5.659111, 11.988644], [0.077557, 5.701297, 15.049371], [0.017256, 5.652885, 18.13405], [2.829753, 6.162836, 11.966669], [2.804327, 6.116654, 15.049371], [2.763225, 6.111643, 18.106608], [2.824742, 5.937923, -0.015966], [0.127956, 10.012474, 12.016587], [0.156726, 10.068275, 15.049371], [0.154947, 10.040855, 18.119415], [2.759877, 10.089366, 12.051515], [2.720394, 10.160641, 15.049371], [2.73192, 10.147294, 18.100294], [2.757982, 10.093857, -0.111593], [4.306565, 0.102456, 10.523743], [4.321006, 0.111884, 13.513102], [4.319425, 0.119323, 16.586814], [4.318817, 0.079047, 19.585667], [1.438656, 3.70056, 13.503541], [1.414501, 3.685372, 16.586814], [1.48691, 3.76991, 19.742843], [4.255742, 4.031068, 10.235802], [4.318369, 3.912353, 13.494236], [4.323824, 3.931328, 16.586814], [4.210936, 3.988084, 19.856155], [-1.385189, 8.033137, 13.494363], [-1.394693, 8.044784, 16.586814], [-1.448605, 7.99747, 19.666147], [1.335333, 8.06718, 10.309458], [1.403903, 8.222038, 13.490674], [1.43553, 8.239905, 16.586814], [1.410964, 8.185922, 19.674555], [-1.436958, 11.818032, 13.526281], [-1.445135, 11.78812, 16.586814], [-1.423682, 11.845548, 19.621693], [2.976955, 4.051635, 11.906066], [2.93513, 3.978178, 15.049371], [2.960279, 4.011099, 18.170627], [-0.079174, 7.817895, 11.902426], [-0.026764, 7.884474, 15.049371], [-0.045926, 7.836997, 18.145469], [-0.1101, 7.85794, 0.041113], [1.359576, 1.829722, 10.507837], [1.302479, 1.761137, 13.532895], [1.288566, 1.720147, 16.586814], [1.355791, 1.808051, 19.607984], [1.55415, 10.162384, 13.540308], [1.572087, 10.191712, 16.586814], [1.561011, 10.136604, 19.59933], [4.35359, 1.046146, 12.015221], [4.338347, 0.999544, 15.049371], [4.350793, 1.022682, 18.099966], [-1.455295, 10.895309, 12.020653], [-1.460451, 10.894951, 15.049371], [-1.452497, 10.886273, 18.114272], [-1.45878, 10.895983, -0.089749], [0.005472, 4.827569, 10.406002], [0.015875, 4.761983, 13.522515], [0.015272, 4.7797, 16.586814], [-0.020361, 4.733714, 19.675358], [2.878439, 7.13262, 13.515564], [2.88896, 7.11543, 16.586814], [2.848445, 7.026653, 19.697298]]}}, "run_times": ["r²SCAN relaxation of a strained layer in the DFT code (20 atoms): 44 s on 16 vCPUs (AMD EPYC).", "r²SCAN bands and permittivity of a strained layer in the DFT code (20 atoms): 293 s on 16 vCPUs (AMD EPYC).", "r²SCAN, HSE06, dielectric-dependent hybrid and spin–orbit levels of a strained layer in the DFT code (20 atoms): 68 s on 16 vCPUs (AMD EPYC).", "r²SCAN relaxation of a strained layer in the DFT code (20 atoms): 27 s on 16 vCPUs (AMD EPYC).", "r²SCAN bands and permittivity of a strained layer in the DFT code (20 atoms): 106 s on 16 vCPUs (AMD EPYC).", "r²SCAN, HSE06, dielectric-dependent hybrid and spin–orbit levels of a strained layer in the DFT code (20 atoms): 103 s on 16 vCPUs (AMD EPYC).", "r²SCAN relaxation of the superlattice (140 atoms): 143 s on 16 vCPUs (AMD EPYC)."]}